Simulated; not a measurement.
{"formula": "CaAg2Sn2", "space_group": "I4/mmm", "property": "optical response and colour of a metal", "method": {"name": "r²SCAN", "program": "dft", "known_error": "In our tests on 21 metals, its reflectance near 633 nm missed the measured one by 4 percentage points in the median, but by 19 to 28 in copper, TiN and AuAl₂, and in an earlier test by 38 in VN."}, "notes": ["The spectrum is that of independent particles, without local fields or spin–orbit coupling. The free electrons' damping isn't calculated, but taken as 0.1 eV. The transitions between bands are smeared by 0.1 eV, and their lifetimes, which would smooth peaks and dips, are left out.", "A reflectance is a flat surface's at normal incidence, and the colour is that of its mirror reflection in daylight. They and ε are means over polarisations. The film is free-standing and has that mean ε, and the sunlight is AM1.5G. The sphere is far smaller than the wavelength, and a value for a range is a mean over photon energy. The dip is the lowest clear local minimum from 390 to 750 nm, and its place is only rough.", "r²SCAN puts the filled d bands of Ag too high, so any transitions from them begin too low, in a true metal by some tenths of an eV.", "The lowest plasmon is taken as the first energy at which ε₁ rises through zero with an ε₂ under 2, or under 5 if that zero is sharp. The strongest peak of energy loss can lie far higher. Over 8 eV ε₁ often grazes zero, so the plasmon can be many eV wide, and another zero could have counted. Its energy hasn't been tested against measurement.", "The remaining notes are on the crystal's structure and ground state.", "r²SCAN puts grey tin, the reference for Sn, about 0.1 eV per atom too far below white tin, the metal (against the real difference in Mehl et al., arXiv:2010.07168). So a metal's formation energy can be about 0.1 eV too high for each Sn atom, as our fit to measured intermetallics also finds, with a wide scatter. That changes its energy above the hull only where elemental Sn is a competing phase."], "caution": "The crystal's structure or ground state is in some doubt; see the notes after the results.", "structure": {"cell": {"a": 4.535, "c": 11.911}, "sites": [["Ca", "2a", 0, 0, 0], ["Ag", "4d", 0, 0.5, 0.25], ["Sn", "4e", 0, 0, 0.3839]], "relaxed_in": "r²SCAN", "starting_structure": "a calculated one from the Alexandria database"}, "values": {"unscreened_plasma_energy_of_free_electrons_eV": 5.25, "least_unscreened_plasma_energy_over_polarisations_eV": 4.9, "polarisation_of_plasmon_and_onset": "along c", "lowest_plasmon_eV": 11.2, "interband_onset_eV": null, "reflectance_percent": {"450 nm": 50, "550 nm": 44, "633 nm": 42, "650 nm": 41}, "permittivity_at_633_nm": {"ε1": 1.3, "ε2": 12}, "dip_in_reflectance": {"wavelength_nm": 700, "reflectance_percent": 40}, "interband_ε2": {"0.5 eV": 26, "0.75 eV": 22, "1 eV": 18, "1.25 eV": 11, "1.5 eV": 9.9, "2 eV": 12, "3 eV": 10, "5 eV": 5.7}, "colour_CIELAB": {"L*": 72, "a*": -1, "b*": -5, "C*": 5}, "sunlight_absorbed_by_an_opaque_piece_percent": 46, "daylight_through_a_10_nm_film_percent": 35, "width_of_hyperbolic_range_eV": 0.0, "absorption_of_a_small_sphere_in_water_um2_per_um3": {"400 to 700 nm": 16, "700 to 1350 nm": 11}, "mean_interband_ε2_from_800_to_2500_nm": 17}, "ground_state": {"method": "r²SCAN", "program": "dft", "energy_above_hull_meV_per_atom": 40, "magnetic_order": "none"}, "notes_on_the_results": {"notes": ["The free electrons' plasma energy is 5.25 eV (4.9 across c and 5.9 along c). The plasmon is given for light polarised along c, where the crystal conducts best. With the transitions between bands, the lowest plasmon lies at 11.20 eV, where that polarisation's ε₁ rises through zero and ε₂, with the free electrons' part, is 0.81.", "Up to 8 eV, the mean ε₂ of the transitions between bands has local peaks of 27 at 0.5 eV, 15 at 2.6 eV and 16 at 3.6 eV. For light polarised along c, the ε₂ of the transitions between bands is already over 1 at 0.3 eV, the lowest energy that is looked at, so no onset is given. A clear window, in which it stays under 1 just above the plasmon, is looked for only where the plasmon lies under 5 eV.", "At 633 nm, by axis, ε is 5.2 + 7.9i across c and −6.6 + 21i along c. Depending on the polarisation, it reflects 32% across c and 61% along c, a contrast of 30 points by the unrounded values.", "Between 0.5 and 5 eV, a small sphere of it in water absorbs with its most prominent peak at 1.51 eV, where its cross-section for each volume is 16 μm² per μm³ and ε is −1.2 + 7.6i for the polarisation that absorbs most. By 5 eV that cross-section has risen further, to 94. The sphere's plasmon needs ε₁ near −3.5 and a small ε₂.", "From 1.59 eV to 3.62 eV, ε₁ is negative for one polarisation and positive for another. But to count as hyperbolic it has to be larger in size than ε₂ in both, and no such range is 0.05 eV wide. Within that stretch it comes nearest at 2.57 eV, where ε is 8.4 + 14i across c and −7.2 + 12i along c.", "The remaining notes are on the crystal's structure and ground state.", "Learned potentials relaxed some other structures of this formula and put them higher, and DFT didn't calculate them, so one may still be lower."]}, "run_times": {"this_property": ["r²SCAN single point with independent-particle optics (5 atoms, 512 k-points, 79 bands, k·p interpolation between the k-points): 63 s on 4 vCPUs (AMD EPYC)."]}}